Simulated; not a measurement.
{"formula": "CaZn(CO3)2", "space_group": "R-3", "property": "quasiparticle band gap", "method": {"name": "G₀W₀ from r²SCAN with the DFT code's correction for the incomplete basis and the self-energy's off-diagonal terms, without phonons or spin–orbit coupling, but for the values that name the coupling", "program": "The DFT code, with the basis correction and the off-diagonal terms from", "known_error": "In our tests on 8 compounds of Zn, G₀W₀ from r²SCAN with the basis correction and the self-energy's diagonal alone missed 4 measured band gaps by 0.3 eV on average (by 11% in the median) and by 0.6 at worst, and was too wide in 3 and too narrow in 1. It lay from 0.13 eV below to 1.20 eV above the 4 measured optical gaps, which excitons can lower, and differed from them by 18% in the median. Spin–orbit coupling was included in those tests. This record also has the off-diagonal terms, which usually narrow the gaps of Zn's oxides. With them and with spin–orbit coupling, in 3 compounds of Zn, G₀W₀ from r²SCAN missed 3 measured band gaps by 0.2 eV on average (by 9% in the median) and by 0.3 at worst, and was too wide in 2 and too narrow in 1."}, "notes": ["For the gap with spin–orbit coupling, each band edge is moved as the coupling moves it in r²SCAN.", "Excitons absorb light below this gap: by some tens of meV in a covalent semiconductor, by up to several tenths of an eV in an oxide, and by 1 to 4 eV where molecular ions or separate groups, such as NO₂⁻ or VO₄³⁻, hold them.", "Coordinates of k are in the reciprocal axes of the conventional cell."], "structure": {"cell": {"a": 4.812, "c": 16.017}, "sites": [["Ca", "3a", 0, 0, 0], ["Zn", "3b", 0, 0, 0.5], ["C", "6c", 0, 0, 0.2423], ["O", "18f", 0.0275, 0.2799, 0.2436]], "relaxed_in": "r²SCAN", "starting_structure": "a calculated one from the Materials Project"}, "values": {"band_gap_eV": 7.68, "gap_type": "indirect", "valence_top_at": "zone-boundary point k = (0.5, 0, 0.5)", "conduction_bottom_at": "zone-boundary point k = (0, 0, 1.5)", "least_direct_gap_eV": 8.62, "least_direct_gap_at": "near k = (0.13, −0.07, 1)", "numerical_error_eV": 0.25, "quasiparticle_weight_at_valence_top": 0.8, "quasiparticle_weight_at_conduction_bottom": 0.84, "gap_between_the_same_states_in_r²SCAN_eV": 4.8, "gap_between_the_same_states_with_bare_exchange_eV": 16.0, "band_gap_with_spin_orbit_eV": 7.68, "least_direct_gap_with_spin_orbit_eV": 8.62}, "ground_state": {"method": "r²SCAN", "program": "dft", "energy_above_hull_meV_per_atom": 1, "band_gap_eV": 4.8, "magnetic_order": "none"}, "notes_on_the_results": {"notes": ["On 64 k-points, with the screening and the empty bands cut off at 100 eV, G₀W₀'s gap is an unconverged 7.28 eV between the two states that form the edges with the basis correction, but before the bands mix. Extrapolating the mesh, from 32 and 64 points, changes that by 0.00 eV. The DFT code's own correction for the incomplete basis, taken from two further runs on that finer mesh, one without it and one with it and with the program's own choice of bands and screening cutoff, changes it by +0.45 eV. The self-energy's off-diagonal terms, which let the bands mix, are from one more run on that mesh, and change the gap by −0.05 eV. The numerical error is about ±0.25 eV, mostly from the basis. The basis's share of that error isn't measured for this crystal, but is taken as 40% of the correction, and at least 0.25 eV. That of the mixing isn't estimated, and is left out.", "Leaving out phonons usually makes so wide a gap wider than the real one, but G₀W₀ itself can fall short here, and the two errors then partly cancel: against measured gaps with the phonons' narrowing removed, G₀W₀ from r²SCAN (with an extrapolated basis) was 0.3 eV too narrow in MgO and 0.9 in LiF.", "Where r²SCAN mixes Zn's filled 3d levels into the valence top, the off-diagonal terms can undo part of that and raise the top, though no second code has checked by how much.", "The weights Z, the gaps between the same states and any remark on the bands' order are for the states before they mix.", "The compact d levels of Zn converge very slowly with the basis in GW, so where they form a band edge, the gap rests on the DFT code's correction for that basis, and may be off by a few tenths of an eV. Its accuracy isn't established for Zn, where the error may be larger.", "Spin–orbit coupling changes r²SCAN's gap by under 0.02 eV.", "The quasiparticle equation is linearised, but for the off-diagonal terms' effect, which is the difference between its roots with and without them. The weights Z are from the runs without the basis correction.", "The DFT code gives the quasiparticle levels and their correction for the basis, and our own scripts extrapolate them in k-points and interpolate them onto a denser mesh of k-points."]}, "run_times": {"this_property": ["G₀W₀@r²SCAN quasiparticle energies with their ground state, 2 runs (10 atoms, 276 bands, 100 eV screening cutoff): 10 s (32 k-points) and 20 s (4×4×4 k-mesh) on 4 vCPUs (AMD EPYC).", "r²SCAN single point with band energies, 2 runs (10 atoms, 98 k-points): 5 s (bands at 10 k-points) and 5 s (bands at 1 k-point) on 4 vCPUs (AMD EPYC).", "G₀W₀@r²SCAN quasiparticle energies without the basis correction, with their ground state (10 atoms, 4×4×4 k-mesh, 276 bands, 100 eV screening cutoff): 65 s on 4 vCPUs (Intel Xeon).", "G₀W₀@r²SCAN quasiparticle energies with the basis correction, with their ground state (10 atoms, 4×4×4 k-mesh, 190 bands, 101 eV screening cutoff): 87 s on 4 vCPUs (Intel Xeon).", "G₀W₀@r²SCAN quasiparticle energies with the basis correction and off-diagonal terms, with their ground state (10 atoms, 4×4×4 k-mesh, 190 bands, 101 eV screening cutoff): 64 s on 4 vCPUs (Intel Xeon).", "r²SCAN+SOC single point with band energies (10 atoms, 98 k-points, with a search for the band edges over many further k-points): 8 s on 16 vCPUs (AMD EPYC).", "Together these used 19 vCPU-minutes."]}}